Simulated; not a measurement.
{"material": "amorphous La₀.₈Hf₀.₂O₁.₃₇N₀.₁₅ on Si", "family": "amorphous insulators on silicon, germanium and other cubic channels", "design": {"channel": "Si", "host": "La", "guest": "Hf", "share": 0.2, "nitrogen": 0.1}, "what": "one periodic stack of amorphous La₀.₈Hf₀.₂O₁.₃₇N₀.₁₅ and Si(001), with two interfaces", "formula": "Hf8La32N8O68Si88", "method": "A stack is periodic, with two abrupt interfaces on Si(001), and has no native oxide, interlayer, hydrogen or fixed charge. The insulator has just enough extra anions to take the electrons of the faces' cut bonds. The insulator was melted and quenched between the faces by the learned potential PET-MAD, with every mass set to 25 u, under restraints that keep the channel whole, its back bonds free of anions, the anions apart and the film unpolarised. Then r²SCAN relaxed it for up to about eight steps at one k-point, with the channel's inner planes held, and lined up the two sides by the potentials at their atoms. The insulator's edges are medians over 6 cells of the glass alone, which PET-MAD quenched and r²SCAN relaxed. They are from PBE0 with 1/ε∞ of exact exchange, in one snapshot of PET-MAD's zero-point and 300 K vibrations. The channel's edges are HSE06's at r²SCAN's lattice, with the valence edge raised as spin–orbit coupling raises r²SCAN's. The code is our DFT code, but for the channel's lattice and spin–orbit shift and the glass's ε∞, which are VASP's.", "check_against_measurements": {"summary": "This method failed its check, against internal photoemission from one group on 12 channels and photoemission from seven groups on silicon. Between channels, a change in the insulator's conduction edge over the channel's valence edge was 0.68 eV off (root mean square), where 0.5 was allowed and predicting no change gives 0.70. A change of insulator was 0.69 eV off for electrons, against 0.64, and 0.87 for holes, against 0.92. Without silica, both were about twice as far off as predicting no change. Against internal photoemission, the conduction edges of insulators other than silica lay 0.5 eV too low on silicon, on average, and 0.5 eV too high on germanium. Barriers for holes were 0.7 eV too high on average, and Al₂O₃'s and HfO₂'s on silicon 0.9 to 2.3 eV too high. Nine of the alloy channels weren't compared, SiGe among them. The channel's gap, which the barrier for electrons subtracts, is unchecked, as are the density, the permittivity and the bonds.", "properties": {}}, "caveats": ["The potential feels no long-range field, and it sets where the ions near the interface end up, and so the interface's dipole. Melting eight pairs again in r²SCAN moved their mean barriers by up to 0.7 eV, and the standard errors leave that out.", "A stack has a gap if r²SCAN gives it over 0.3 eV at its one k-point. The others are averaged in, and the mean is unsound if they are the majority.", "By our own rule, a cell is partly crystallised if its cations' strongest Bragg peak is over half a perfect crystal's. Glassy ones have 0.15 to 0.4 of it, and some lie between.", "The hybrid's gaps of these glasses can miss those of real films by about 2 eV either way. Silica's is 9.9 eV against a measured 8.9 (Afanas'ev and Stesmans, 2000)."], "against_photoemission": "This very pair wasn't compared. In the check's AlLaO₃ on Si, the insulator's conduction edge over the channel's valence edge is within 0.1 eV of one group's measured value, and the barrier for holes is 0.36 eV above what follows from that group's gap of the insulator. In the check's LaLuO₃ on Si, the insulator's conduction edge over the channel's valence edge is 0.12 eV below one group's measured value, and the barrier for holes is 0.21 eV above what follows from that group's gap of the insulator. In the check's LaScO₃ on Si, the insulator's conduction edge over the channel's valence edge is 0.18 eV below one group's measured value, and the barrier for holes is within 0.1 eV of what follows from that group's gap of the insulator. Nitrogen moves the valence edge, and this design may miss by another amount.", "this_stack": {"electron_barrier_ev": 1.017, "hole_barrier_ev": 1.947, "r2scan_gap_at_one_k_point_ev": 1.177}, "mean_of_all_stacks": {"electron_barrier_ev": 1.389, "hole_barrier_ev": 1.575, "percent_with_a_gap": 70.0}, "partly_crystallised": false, "strongest_bragg_peak_of_the_cations": 0.255, "mean_atom_of_the_channel_faces": {"bonds_to_insulator_anions": 2.0, "bonds_to_insulator_cations": 0.0, "bonds_along_the_face": 0.0, "share_with_under_four_bonds": 0.0}, "largest_force_left_ev_angstrom": 0.294, "quench_ps": 13.8, "structure_from_learned_potential": {"lattice_angstrom": [[10.88, 0.0, 0.0], [0.0, 10.88, 0.0], [0.0, 0.0, 31.56]], "sites_fractional": [["Si", 0.9878, 0.9588, 0.425], ["Si", 0.2694, 0.2607, 0.4328], ["Si", 0.9852, 0.4856, 0.4361], ["Si", 0.2711, 0.7834, 0.4357], ["Si", 0.4651, 0.997, 0.4316], ["Si", 0.7897, 0.2633, 0.4341], ["Si", 0.4791, 0.4786, 0.432], ["Si", 0.7661, 0.7618, 0.4332], ["Si", 0.127, 0.3777, 0.3915], ["Si", 0.3694, 0.128, 0.3847], ["Si", 0.132, 0.8618, 0.3841], ["Si", 0.3746, 0.6285, 0.3906], ["Si", 0.6309, 0.3685, 0.3933], ["Si", 0.8835, 0.1204, 0.3884], ["Si", 0.6222, 0.8813, 0.3932], ["Si", 0.8724, 0.6191, 0.3899], ["Si", 0.0052, 0.2513, 0.3459], ["Si", 0.2471, 0.9995, 0.3432], ["Si", 0.9971, 0.7413, 0.3444], ["Si", 0.2494, 0.5033, 0.3464], ["Si", 0.5044, 0.2515, 0.3457], ["Si", 0.7475, 0.0006, 0.3465], ["Si", 0.5022, 0.7525, 0.3471], ["Si", 0.7469, 0.4967, 0.3464], ["Si", 0.125, 0.125, 0.3016], ["Si", 0.375, 0.375, 0.3016], ["Si", 0.125, 0.625, 0.3016], ["Si", 0.375, 0.875, 0.3016], ["Si", 0.625, 0.125, 0.3016], ["Si", 0.875, 0.375, 0.3016], ["Si", 0.625, 0.625, 0.3016], ["Si", 0.875, 0.875, 0.3016], ["Si", 0.0, 0.0, 0.2585], ["Si", 0.25, 0.25, 0.2585], ["Si", 0.0, 0.5, 0.2585], ["Si", 0.25, 0.75, 0.2585], ["Si", 0.5, 0.0, 0.2585], ["Si", 0.75, 0.25, 0.2585], ["Si", 0.5, 0.5, 0.2585], ["Si", 0.75, 0.75, 0.2585], ["Si", 0.125, 0.375, 0.2155], ["Si", 0.375, 0.125, 0.2155], ["Si", 0.125, 0.875, 0.2155], ["Si", 0.375, 0.625, 0.2155], ["Si", 0.625, 0.375, 0.2155], ["Si", 0.875, 0.125, 0.2155], ["Si", 0.625, 0.875, 0.2155], ["Si", 0.875, 0.625, 0.2155], ["Si", 0.0, 0.25, 0.1724], ["Si", 0.25, 0.0, 0.1724], ["Si", 0.0, 0.75, 0.1724], ["Si", 0.25, 0.5, 0.1724], ["Si", 0.5, 0.25, 0.1724], ["Si", 0.75, 0.0, 0.1724], ["Si", 0.5, 0.75, 0.1724], ["Si", 0.75, 0.5, 0.1724], ["Si", 0.125, 0.125, 0.1293], ["Si", 0.375, 0.375, 0.1293], ["Si", 0.125, 0.625, 0.1293], ["Si", 0.375, 0.875, 0.1293], ["Si", 0.625, 0.125, 0.1293], ["Si", 0.875, 0.375, 0.1293], ["Si", 0.625, 0.625, 0.1293], ["Si", 0.875, 0.875, 0.1293], ["Si", 0.0025, 0.9958, 0.0854], ["Si", 0.2493, 0.2534, 0.0859], ["Si", 0.9966, 0.5009, 0.0862], ["Si", 0.2522, 0.7522, 0.0858], ["Si", 0.4975, 0.0009, 0.0848], ["Si", 0.7496, 0.2522, 0.0862], ["Si", 0.4959, 0.5016, 0.0856], ["Si", 0.7527, 0.7499, 0.0852], ["Si", 0.124, 0.3804, 0.0436], ["Si", 0.3724, 0.1312, 0.0412], ["Si", 0.1297, 0.8729, 0.0406], ["Si", 0.3713, 0.6263, 0.0416], ["Si", 0.6213, 0.3762, 0.0429], ["Si", 0.8768, 0.1249, 0.0444], ["Si", 0.624, 0.8722, 0.0425], ["Si", 0.8799, 0.6269, 0.0407], ["Si", 0.0185, 0.2345, 0.0026], ["Si", 0.2321, 0.0246, 0.9982], ["Si", 0.0273, 0.7287, 0.9961], ["Si", 0.2258, 0.521, 0.9982], ["Si", 0.5148, 0.2382, 0.9978], ["Si", 0.7321, 0.0201, 0.0028], ["Si", 0.5165, 0.7312, 0.9982], ["Si", 0.7308, 0.5169, 0.0013], ["O", 0.0993, 0.8091, 0.5831], ["La", 0.4339, 0.6057, 0.7994], ["La", 0.9949, 0.151, 0.5074], ["La", 0.7466, 0.2333, 0.9291], ["La", 0.4982, 0.2274, 0.803], ["O", 0.6189, 0.6552, 0.835], ["O", 0.6493, 0.1304, 0.8698], ["O", 0.5445, 0.5009, 0.637], ["O", 0.8592, 0.6326, 0.8851], ["O", 0.9825, 0.4984, 0.8114], ["O", 0.3978, 0.9055, 0.5484], ["O", 0.2249, 0.4395, 0.5664], ["O", 0.4945, 0.0868, 0.6761], ["O", 0.2904, 0.7706, 0.7947], ["O", 0.2811, 0.9897, 0.9505], ["La", 0.6174, 0.151, 0.528], ["O", 0.9721, 0.8083, 0.9574], ["N", 0.3639, 0.8973, 0.4562], ["La", 0.5224, 0.7652, 0.5078], ["O", 0.3025, 0.6029, 0.8747], ["O", 0.1228, 0.1298, 0.9857], ["O", 0.1373, 0.871, 0.8708], ["O", 0.4982, 0.5446, 0.4772], ["La", 0.3501, 0.3917, 0.8956], ["La", 0.0082, 0.7743, 0.5115], ["O", 0.6128, 0.7719, 0.5829], ["O", 0.0587, 0.9837, 0.4694], ["O", 0.0064, 0.6973, 0.7015], ["O", 0.4834, 0.088, 0.4737], ["La", 0.8948, 0.8892, 0.8966], ["Hf", 0.7656, 0.8855, 0.5709], ["O", 0.3046, 0.2556, 0.7573], ["O", 0.9245, 0.9582, 0.5433], ["Hf", 0.7748, 0.0058, 0.6693], ["O", 0.6399, 0.8627, 0.6682], ["N", 0.1258, 0.622, 0.9733], ["La", 0.2788, 0.4345, 0.7123], ["N", 0.7085, 0.0517, 0.6043], ["La", 0.281, 0.9699, 0.8182], ["O", 0.4418, 0.9102, 0.8629], ["La", 0.1248, 0.1513, 0.9055], ["O", 0.4725, 0.5123, 0.7342], ["La", 0.4818, 0.9271, 0.6169], ["O", 0.4047, 0.1543, 0.5574], ["O", 0.2977, 0.4444, 0.9622], ["La", 0.9512, 0.9558, 0.7609], ["La", 0.6247, 0.8783, 0.8192], ["O", 0.0428, 0.397, 0.7294], ["La", 0.6477, 0.6127, 0.6995], ["O", 0.6644, 0.9437, 0.5233], ["La", 0.2698, 0.5217, 0.5011], ["O", 0.7176, 0.2664, 0.7925], ["O", 0.226, 0.6074, 0.667], ["La", 0.2795, 0.0917, 0.7003], ["O", 0.8202, 0.9732, 0.8231], ["O", 0.4708, 0.016, 0.7742], ["O", 0.5033, 0.2678, 0.9471], ["O", 0.2043, 0.5536, 0.77], ["Hf", 0.0505, 0.9839, 0.5962], ["O", 0.7544, 0.2149, 0.6677], ["O", 0.7694, 0.4638, 0.9543], ["O", 0.6837, 0.8489, 0.8913], ["La", 0.9831, 0.6833, 0.6308], ["La", 0.864, 0.2695, 0.7308], ["O", 0.773, 0.1929, 0.4793], ["Hf", 0.8271, 0.162, 0.8344], ["O", 0.8847, 0.8568, 0.4431], ["N", 0.9703, 0.1759, 0.7919], ["O", 0.9671, 0.2827, 0.9569], ["O", 0.6213, 0.126, 0.9944], ["La", 0.5304, 0.9856, 0.921], ["O", 0.767, 0.0044, 0.953], ["La", 0.7616, 0.4841, 0.8183], ["O", 0.8308, 0.3348, 0.8719], ["La", 0.2152, 0.2381, 0.5906], ["O", 0.5629, 0.7689, 0.7527], ["O", 0.8986, 0.9022, 0.6308], ["O", 0.172, 0.9657, 0.7479], ["O", 0.3939, 0.6303, 0.5473], ["La", 0.9708, 0.4779, 0.9156], ["Hf", 0.5393, 0.9274, 0.7205], ["La", 0.3473, 0.5589, 0.6108], ["O", 0.9283, 0.0664, 0.6992], ["O", 0.0363, 0.5428, 0.48], ["Hf", 0.9748, 0.5684, 0.7475], ["O", 0.3761, 0.8788, 0.6886], ["Hf", 0.3259, 0.0351, 0.514], ["O", 0.6275, 0.6241, 0.9883], ["La", 0.5457, 0.2805, 0.6412], ["O", 0.2226, 0.2016, 0.4778], ["O", 0.3288, 0.3095, 0.6502], ["La", 0.1212, 0.6675, 0.8318], ["La", 0.1249, 0.3227, 0.8024], ["O", 0.1286, 0.3577, 0.883], ["O", 0.8596, 0.7148, 0.5646], ["O", 0.0001, 0.743, 0.7814], ["La", 0.2703, 0.7667, 0.9244], ["O", 0.8944, 0.367, 0.448], ["N", 0.6897, 0.3226, 0.5797], ["La", 0.6964, 0.5566, 0.5816], ["O", 0.1845, 0.0505, 0.6353], ["O", 0.2095, 0.724, 0.4783], ["Hf", 0.813, 0.2124, 0.6062], ["O", 0.9263, 0.1065, 0.8891], ["O", 0.797, 0.5809, 0.641], ["La", 0.6498, 0.6528, 0.9077], ["O", 0.7148, 0.9941, 0.732], ["N", 0.4775, 0.7792, 0.9493], ["O", 0.3711, 0.3714, 0.446], ["N", 0.9875, 0.1825, 0.5838], ["O", 0.1667, 0.0488, 0.5454], ["N", 0.7974, 0.5177, 0.7449], ["La", 0.2157, 0.7606, 0.7232], ["O", 0.2918, 0.1811, 0.8544], ["O", 0.4878, 0.4111, 0.8372], ["O", 0.7229, 0.7104, 0.4783]]}, "structure_after_r2scan": {"lattice_angstrom": [[10.88, 0.0, 0.0], [0.0, 10.88, 0.0], [0.0, 0.0, 31.56]], "sites_fractional": [["Si", 0.9875, 0.9598, 0.4246], ["Si", 0.2635, 0.2645, 0.4321], ["Si", 0.9826, 0.4873, 0.4347], ["Si", 0.2669, 0.7808, 0.4358], ["Si", 0.4587, 0.9994, 0.431], ["Si", 0.7853, 0.267, 0.4326], ["Si", 0.4736, 0.4815, 0.4294], ["Si", 0.7618, 0.7666, 0.4313], ["Si", 0.1236, 0.3803, 0.3903], ["Si", 0.3639, 0.1298, 0.3844], ["Si", 0.1295, 0.8613, 0.3839], ["Si", 0.3706, 0.6306, 0.3891], ["Si", 0.6276, 0.3705, 0.3925], ["Si", 0.8816, 0.1226, 0.3883], ["Si", 0.6181, 0.8862, 0.3927], ["Si", 0.8686, 0.6216, 0.3894], ["Si", 0.004, 0.251, 0.3454], ["Si", 0.2457, 0.9981, 0.3428], ["Si", 0.9959, 0.7407, 0.344], ["Si", 0.2483, 0.503, 0.3454], ["Si", 0.5021, 0.2508, 0.3454], ["Si", 0.7478, 0.001, 0.3461], ["Si", 0.502, 0.7534, 0.3466], ["Si", 0.7463, 0.4968, 0.3458], ["Si", 0.125, 0.125, 0.3016], ["Si", 0.375, 0.375, 0.3016], ["Si", 0.125, 0.625, 0.3016], ["Si", 0.375, 0.875, 0.3016], ["Si", 0.625, 0.125, 0.3016], ["Si", 0.875, 0.375, 0.3016], ["Si", 0.625, 0.625, 0.3016], ["Si", 0.875, 0.875, 0.3016], ["Si", 0.0, 0.0, 0.2585], ["Si", 0.25, 0.25, 0.2585], ["Si", 0.0, 0.5, 0.2585], ["Si", 0.25, 0.75, 0.2585], ["Si", 0.5, 0.0, 0.2585], ["Si", 0.75, 0.25, 0.2585], ["Si", 0.5, 0.5, 0.2585], ["Si", 0.75, 0.75, 0.2585], ["Si", 0.125, 0.375, 0.2155], ["Si", 0.375, 0.125, 0.2155], ["Si", 0.125, 0.875, 0.2155], ["Si", 0.375, 0.625, 0.2155], ["Si", 0.625, 0.375, 0.2155], ["Si", 0.875, 0.125, 0.2155], ["Si", 0.625, 0.875, 0.2155], ["Si", 0.875, 0.625, 0.2155], ["Si", 0.0, 0.25, 0.1724], ["Si", 0.25, 0.0, 0.1724], ["Si", 0.0, 0.75, 0.1724], ["Si", 0.25, 0.5, 0.1724], ["Si", 0.5, 0.25, 0.1724], ["Si", 0.75, 0.0, 0.1724], ["Si", 0.5, 0.75, 0.1724], ["Si", 0.75, 0.5, 0.1724], ["Si", 0.125, 0.125, 0.1293], ["Si", 0.375, 0.375, 0.1293], ["Si", 0.125, 0.625, 0.1293], ["Si", 0.375, 0.875, 0.1293], ["Si", 0.625, 0.125, 0.1293], ["Si", 0.875, 0.375, 0.1293], ["Si", 0.625, 0.625, 0.1293], ["Si", 0.875, 0.875, 0.1293], ["Si", 0.0022, 0.9961, 0.0857], ["Si", 0.2501, 0.2523, 0.0858], ["Si", 0.9988, 0.4995, 0.0861], ["Si", 0.2509, 0.7529, 0.0857], ["Si", 0.4985, 0.0002, 0.0851], ["Si", 0.7483, 0.2526, 0.0863], ["Si", 0.4962, 0.5016, 0.0856], ["Si", 0.7533, 0.7483, 0.0853], ["Si", 0.1288, 0.3817, 0.0429], ["Si", 0.3719, 0.1271, 0.0413], ["Si", 0.1252, 0.8715, 0.0402], ["Si", 0.3721, 0.6277, 0.0421], ["Si", 0.619, 0.3739, 0.0423], ["Si", 0.8758, 0.1256, 0.0451], ["Si", 0.6239, 0.871, 0.0427], ["Si", 0.8802, 0.6238, 0.0408], ["Si", 0.0185, 0.2354, 0.0042], ["Si", 0.2294, 0.0217, 0.9984], ["Si", 0.0252, 0.7251, 0.9956], ["Si", 0.2324, 0.523, 0.9973], ["Si", 0.5129, 0.2332, 0.9974], ["Si", 0.7328, 0.0185, 0.0036], ["Si", 0.5163, 0.7311, 0.998], ["Si", 0.7286, 0.516, 0.0015], ["O", 0.0824, 0.8011, 0.584], ["La", 0.422, 0.5953, 0.8006], ["La", 0.9812, 0.1484, 0.5052], ["La", 0.7524, 0.2321, 0.9301], ["La", 0.4933, 0.2555, 0.7802], ["O", 0.6117, 0.6476, 0.8346], ["O", 0.6596, 0.121, 0.8757], ["O", 0.5112, 0.4987, 0.6322], ["O", 0.8602, 0.6273, 0.881], ["O", 0.9792, 0.5003, 0.8053], ["O", 0.3781, 0.9031, 0.5472], ["O", 0.2173, 0.4535, 0.5682], ["O", 0.4881, 0.1048, 0.6814], ["O", 0.2841, 0.7675, 0.7935], ["O", 0.2737, 0.9862, 0.9504], ["La", 0.604, 0.1598, 0.5266], ["O", 0.9605, 0.7897, 0.9552], ["N", 0.3599, 0.8966, 0.4546], ["La", 0.5158, 0.7719, 0.5057], ["O", 0.3006, 0.6017, 0.8707], ["O", 0.122, 0.1299, 0.9877], ["O", 0.1258, 0.8605, 0.8684], ["O", 0.4912, 0.5529, 0.4738], ["La", 0.3427, 0.3841, 0.8932], ["La", 0.9941, 0.7661, 0.5114], ["O", 0.5963, 0.7901, 0.5808], ["O", 0.061, 0.9826, 0.4687], ["O", 0.0568, 0.6283, 0.6873], ["O", 0.4705, 0.0922, 0.4728], ["La", 0.8899, 0.8877, 0.8959], ["Hf", 0.7498, 0.8947, 0.568], ["O", 0.2849, 0.248, 0.7542], ["O", 0.9155, 0.9548, 0.5405], ["Hf", 0.7615, 0.0168, 0.6684], ["O", 0.6243, 0.881, 0.6645], ["N", 0.1289, 0.6226, 0.9736], ["La", 0.2638, 0.4317, 0.7106], ["N", 0.6927, 0.062, 0.5998], ["La", 0.2789, 0.9752, 0.8171], ["O", 0.4353, 0.9092, 0.8635], ["La", 0.1137, 0.1555, 0.9069], ["O", 0.4868, 0.4389, 0.7371], ["La", 0.4695, 0.9427, 0.614], ["O", 0.3923, 0.1522, 0.5574], ["O", 0.3084, 0.4565, 0.9599], ["La", 0.9464, 0.9619, 0.7606], ["La", 0.614, 0.8755, 0.8178], ["O", 0.0396, 0.3833, 0.7283], ["La", 0.6134, 0.5943, 0.6994], ["O", 0.6549, 0.9506, 0.519], ["La", 0.2733, 0.5202, 0.5021], ["O", 0.7145, 0.267, 0.7914], ["O", 0.3298, 0.6189, 0.6836], ["La", 0.2612, 0.0947, 0.6976], ["O", 0.8113, 0.9692, 0.8216], ["O", 0.468, 0.0159, 0.7743], ["O", 0.4951, 0.2588, 0.9468], ["O", 0.2174, 0.5315, 0.7743], ["Hf", 0.0403, 0.9826, 0.5936], ["O", 0.7442, 0.2183, 0.666], ["O", 0.7656, 0.4665, 0.9538], ["O", 0.6808, 0.8448, 0.8899], ["La", 0.9343, 0.694, 0.6302], ["La", 0.8559, 0.2688, 0.7305], ["O", 0.7624, 0.1988, 0.4778], ["Hf", 0.8164, 0.1607, 0.8343], ["O", 0.8822, 0.8591, 0.4419], ["N", 0.9601, 0.1728, 0.7911], ["O", 0.9669, 0.2841, 0.9583], ["O", 0.6215, 0.1229, 0.9933], ["La", 0.5332, 0.9859, 0.9211], ["O", 0.771, 0.9984, 0.9544], ["La", 0.7668, 0.4858, 0.8177], ["O", 0.8258, 0.3322, 0.8705], ["La", 0.1984, 0.2428, 0.5889], ["O", 0.5459, 0.7643, 0.7485], ["O", 0.8816, 0.9102, 0.6287], ["O", 0.1651, 0.9689, 0.7485], ["O", 0.4211, 0.6163, 0.5498], ["La", 0.9723, 0.4895, 0.9201], ["Hf", 0.5278, 0.9304, 0.7188], ["La", 0.3234, 0.5934, 0.6112], ["O", 0.9203, 0.0652, 0.6977], ["O", 0.0372, 0.5432, 0.4784], ["Hf", 0.9733, 0.5573, 0.7416], ["O", 0.3654, 0.8956, 0.6851], ["Hf", 0.3131, 0.0361, 0.5129], ["O", 0.6274, 0.625, 0.9891], ["La", 0.5229, 0.2843, 0.6404], ["O", 0.2152, 0.21, 0.4777], ["O", 0.3029, 0.2934, 0.6511], ["La", 0.1143, 0.6668, 0.8278], ["La", 0.1207, 0.3159, 0.8028], ["O", 0.1212, 0.3697, 0.885], ["O", 0.8377, 0.7157, 0.5619], ["O", 0.0132, 0.7359, 0.7662], ["La", 0.2731, 0.7649, 0.9211], ["O", 0.891, 0.3694, 0.4469], ["N", 0.675, 0.3303, 0.5776], ["La", 0.6542, 0.5594, 0.5788], ["O", 0.1709, 0.0513, 0.6315], ["O", 0.2119, 0.7199, 0.4795], ["Hf", 0.7985, 0.2213, 0.6043], ["O", 0.9223, 0.1048, 0.8886], ["O", 0.753, 0.5957, 0.6412], ["La", 0.6466, 0.6511, 0.9074], ["O", 0.707, 0.9938, 0.7307], ["N", 0.4777, 0.7752, 0.9485], ["O", 0.3676, 0.3739, 0.445], ["N", 0.9719, 0.1842, 0.581], ["O", 0.1539, 0.0498, 0.5442], ["N", 0.7942, 0.518, 0.7403], ["La", 0.2171, 0.7626, 0.7227], ["O", 0.2557, 0.1748, 0.8538], ["O", 0.4618, 0.3989, 0.8326], ["O", 0.7176, 0.7146, 0.4763]]}, "definitions": "The barrier for holes is the channel's valence edge less the insulator's, and that for electrons is the insulator's conduction edge less the channel's. By our own rule, the glass's valence edge passes over one filled level for every 20 anions, which in oxides usually puts it 0.2 to 0.7 eV under the highest, and with nitrogen can put it further. Its conduction edge passes over up to as many empty levels that are spread over fewer than ten atoms.", "run_times": ["r²SCAN and HSE06 on the channel's crystal in our DFT code (8 atoms): 26 s on 16 vCPUs (Intel Xeon).", "melt, quench and vibrations of the glass with PET-MAD, 6 runs (91 atoms): 1,690 to 2,629 s each on 4 vCPUs (AMD EPYC).", "r²SCAN relaxation of the glass in our DFT code, 6 runs (91 atoms): 607 to 926 s each on 16 vCPUs (AMD EPYC, Intel Xeon).", "levels of the glass in our DFT code, once with HSE06 and twice with dielectric-dependent PBE0, 6 runs (91 atoms): 350 to 591 s each on 16 vCPUs (AMD EPYC, Intel Xeon).", "melt and quench of the insulator on the channel with PET-MAD, 10 runs (204 atoms): 463 to 1,085 s each on 16 vCPUs (AMD EPYC, Intel Xeon).", "r²SCAN relaxation of the stack in our DFT code, 10 runs (204 atoms): 148 to 405 s each on 16 vCPUs (AMD EPYC, Intel Xeon)."]}